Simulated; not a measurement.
{"formula": "CaLa2InC", "space_group": "P4/mmm", "property": "electric field gradients and quadrupole couplings", "method": {"name": "r²SCAN", "program": "dft", "known_error": "In our tests on 74 crystals, 83 quadrupole couplings of various elements lay typically 10% from the measured ones, and within 25% four times in five, though small ones can be far off."}, "notes": ["The gradients are for atoms at rest. Vzz is the tensor's principal value of largest size. A coupling is the size of eQVzz/h, for the isotope's tabulated quadrupole moment Q (Stone, IAEA, INDC(NDS)-0833, 2021).", "Spin–orbit coupling is left out, which can move the gradients at and beside In. In our tests it moved some heavy elements' by next to nothing, and Bi's in Bi₂Se₃ by over half."], "caution": "Some of these results are doubtful; see the notes after them.", "values": {"sites": {"Ca": {"Vzz_1e21_V_per_m2": -7.62, "asymmetry": 0.0, "isotope": "43Ca", "quadrupole_coupling_size_MHz": 7.52, "highest_NQR_line_MHz": 1.61}, "La": {"Vzz_1e21_V_per_m2": -30.2, "asymmetry": 0.33, "isotope": "139La", "quadrupole_coupling_size_MHz": 151, "highest_NQR_line_MHz": 31.9}, "In": {"Vzz_1e21_V_per_m2": 0.62, "asymmetry": 0.0, "Vzz_axis": "along c", "isotope": "115In", "quadrupole_coupling_size_MHz": 11.5, "highest_NQR_line_MHz": 1.92}, "C": {"Vzz_1e21_V_per_m2": 0.24, "asymmetry": 0.0}}}, "structure": {"cell": {"a": 5.201, "c": 5.122}, "sites": [["Ca", "1a", 0, 0, 0], ["La", "2e", 0, 0.5, 0.5], ["In", "1c", 0.5, 0.5, 0], ["C", "1b", 0, 0, 0.5]], "relaxed_in": "r²SCAN", "starting_structure": "a calculated one from the Alexandria database"}, "ground_state": {"method": "r²SCAN", "program": "dft", "energy_above_hull_meV_per_atom": 89, "magnetic_order": "none"}, "notes_on_the_results": {"notes": ["At In, a coarser mesh of k-points changes the gradient by 12%.", "By Löwdin's projections, In's p orbital along the axis of Vzz holds 0.80 electrons, and the two across it 0.89 each on average. These counts move charge from anions to cations, so they compare only between sites with like neighbours, and to about 0.03 electron. In our tests an imbalance of under 0.2 electron followed the gradient poorly.", "At Ca, La and C, a coarser mesh of k-points may change the gradient by up to a quarter, or by 0.04 × 10²¹ V/m² where it is small."]}, "run_times": {"this_property": ["r²SCAN single point with electric field gradients, 2 runs (5 atoms): 30 s (1,296 k-points) and 43 s (2,662 k-points) on 4 vCPUs (Intel Xeon).", "r²SCAN single point (5 atoms, 640 k-points): 22 s on 4 vCPUs (Intel Xeon).", "Together these used 6.3 vCPU-minutes."]}}